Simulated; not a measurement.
{"formula": "NaSrCrF6", "space_group": "P2_1/c", "property": "a calculation that gave no result", "of": {"calculation": "magnetocrystalline anisotropy", "settings": {"functional": "r2SCAN", "self-consistent": false}}, "method": {"name": "magnetocrystalline anisotropy, for the crystal as relaxed in r²SCAN+U (U = 1 eV on Cr)", "program": "dft"}, "notes": ["The remaining notes are on the crystal's structure and ground state.", "In our tests on five chlorides and bromides, the gap in r²SCAN with a U was up to 1.5 eV too narrow. We have tested no fluoride, whose gap may be several eV too narrow.", "r²SCAN+U can choose the wrong magnetic order, or give one to a crystal that really has none."], "caution": "The crystal's structure or ground state is in some doubt; see the notes after the results.", "structure": {"cell": {"a": 5.566, "b": 9.248, "c": 9.6, "beta": 93.34}, "sites": [["Na", "4e", 0.2232, 0.0458, 0.3956], ["Sr", "4e", 0.2648, 0.6728, 0.5106], ["Cr", "4e", 0.2679, 0.0801, 0.7353], ["F", "4e", 0.0326, 0.0225, 0.8621], ["F", "4e", 0.0232, 0.1802, 0.6283], ["F", "4e", 0.1832, 0.5879, 0.124], ["F", "4e", 0.3554, 0.2384, 0.8516], ["F", "4e", 0.4976, 0.6297, 0.8939], ["F", "4e", 0.4946, 0.0257, 0.1517]], "relaxed_in": "r²SCAN+U (U = 1 eV on Cr)", "starting_structure": "a measured one from the Crystallography Open Database"}, "ground_state": {"method": "r²SCAN+U", "program": "dft", "energy_above_hull_meV_per_atom": 0, "magnetic_order": "ferromagnetic", "kind_of_order_is_decided_in_this_method": false}, "notes_on_the_results": {"notes": ["The anisotropy is not settled, since the spins' response to spin–orbit coupling comes out unstable. An unstable response may be the method's fault, or the calculated collinear order may be no minimum.", "The remaining notes are on the crystal's structure and ground state.", "The magnetic order is undecided, since the lowest states are too close to rank with confidence.", "The gap depends on the order: in r²SCAN+U and on the same k-points, another state, with opposed spins and no net moment, has a gap that is 0.08 eV wider."]}, "run_times": {"this_calculation": ["r²SCAN single point with force-theorem magnetic anisotropy, stopped by an error, 3 runs (36 atoms, 24 k-points, spin-polarised): 98 s to 2.4 min each on 16 vCPUs (AMD EPYC), summing to 5.9 min."]}}